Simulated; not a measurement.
{"step": "SiH2I2* → SiH2I* + I*", "covered_by": "tmm*, 2 in the cell, or 2.1 a nm²", "abbreviations": {"tmm": "trimethylenemethane, C4H6"}, "face": "CsCl-type RuSi(110)", "about": "Part of a network of reactions for the thermal atomic layer deposition of RuSi on itself. The slab was cut from the crystal at rev-vdW-DF2's lattice (a = 2.931 Å), and is 6.3 Å thick, with its lowest 50% of atoms held and Ru and Si outermost. In rev-vdW-DF2 it had the lowest surface energy of 8 endings of 5 low-index faces that aren't polar, each in its smallest cell, at chemical potentials midway between those of the film's equilibria with its two neighbouring solids. In rev-vdW-DF2's tests of this slab with Cl, CO and an adatom, a finer k-mesh than the energies' moved an energy of adsorption by up to 0.03 eV (1.5%), a wider cell (where the site was the same) by 0.02 eV (1.1%), and more held layers by 0.04 eV (2.2%), where the percentages are of those energies' mean size. The film is taken to be this form of the crystal, though it may grow in another, or be amorphous.", "method": "Plane-wave PAW DFT in our DFT code. rev-vdW-DF2 made the structures and vibrations, from starts that learned potentials proposed, and r²SCAN+rVV10, optB88-vdW and RPBE are single points on those structures. optB88-vdW is close kin to rev-vdW-DF2, so their agreement shows little. RPBE has no dispersion, so it binds large fragments too weakly, to the slab and to each other. A star marks what is adsorbed. Energies are electronic, with no zero-point energy unless they say so. PET-MAD ran with D3 dispersion. The slab is Ru32Si32, with its lowest 32 atoms held, in a cell of 0.97 nm² by 25 Å, with a dipole correction. Its k-mesh is 2×2 shifted for structures and 3×3 for energies, which are extrapolated from a Gaussian smearing of 0.2 eV. Each energy had a search for lower electronic states. rev-vdW-DF2's also tested for a magnet, and the other methods have spin only where it found one. In a bond or a structure the slab's atoms are marked (s) and the layer's (l), and z is from the slab's highest atom under the layer alone. Atoms count as bonded within 1.22 times the sum of their covalent radii plus 0.1 Å, and hollows of different stacking aren't told apart. Wavenumbers are with the slab held still, so by the reduced mass the stretch of a bond to one of its atoms is too low, by up to about half where that atom is much the lighter. The layer is held still too, so the stretch of a heavy atom's bond to one of its light atoms can be several times too low. The layer's copies are spectators, and whatever the equation names is added to them. Every structure has that same count, which stay whole on the slab but are arranged anew, and its energy is taken against the layer alone, as its own search arranged it, which needn't be the lowest way. What is added can squeeze the spectators into the rest of a small cell, which can cost more than on a wide face at this coverage. Only a metal atom that is added, bare or in a complex, may bond to spectators, and not if one of its ligands is their like. Any other bond to one counts as another species, and so as another step. Whether such a layer would form, or last at a process's temperature, isn't tested here. Each reactant and product is at its lowest found, in a cell of its own with the whole layer. But SiH2I2* was sought by landing the free molecule, so a lower form may lie behind a barrier. A path may pass through such a form, and the values still count from the given one.", "the_layer_alone_in_rev-vdW-DF2": {"copies_by_their_bonds": {"C to 1 Ru (×2); C to 1 Si": 2}}, "search": "The learned potential PET-MAD began 36 scans and 80 guesses with the bonds half made, and refined the lowest.", "known_errors": ["Against 15 barriers of small molecules on Ru, Rh, Ir and NiAl, derived from measurements (three are those of functionals that match molecular beams, one of them RPBE), the mean absolute error was 0.41 eV (46% of the mean size) in rev-vdW-DF2, 0.50 (55%) in r²SCAN+rVV10, 0.35 (39%) in optB88-vdW and 0.16 (18%) in RPBE. On average rev-vdW-DF2 put the 7 from the gas 0.56 eV (77%) too low, the 5 splittings on the surface 0.29 eV (31%) too low and the 3 recombinations 0.28 eV (22%) too high. In rev-vdW-DF2, 29 differences between them of over 0.2 eV (0.87 on average) were 58% off, and 86% had the right sign. So rev-vdW-DF2 missed our pass mark (0.2 eV and 25%, with differences under 50% off and 85% right in sign). RPBE met it. Trends between faces are barely tested. No measured case had a halogen, a precursor or a large ligand, or was on Mo or a silicide.", "That check is of clean faces. Among spectators only two values were checked, water's binding among O on Ru and CO's barrier to burning among O on Rh (with 0.44 of a layer, against the measured 0.5), and the mean absolute error was 0.18 eV (20% of the mean size) in rev-vdW-DF2, 0.33 (37%) in r²SCAN+rVV10, 0.18 (21%) in optB88-vdW and 0.27 (30%) in RPBE. These are too few for a pass.", "A lower arrangement may exist. A fragment that is no step's reactant has seldom had such a start.", "Of 161 random states and tops on covered faces, a search twice as long from another seed found one lower by over 0.1 eV for 29 (18%), by 1.12 eV at most, and only a higher one for 25. It found one for 1 of the 2 that had none.", "In 14 random cases with no spin in the narrower cells, VASP's r²SCAN+rVV10 gave the saddles' heights over their two ends within 0.008 eV of this program's on average (1.0% of their mean size), and 0.04 eV at worst."], "outcome": "Its barrier is unknown, which doesn't show that the step is slow. The search with the potential found no path from these reactants to these products. That may mean that the layer leaves it no room or reacts with it, or only that the search failed.", "reaction_energy_eV": {"covered": {"rev-vdW-DF2": -1.44, "r²SCAN+rVV10": -1.47, "optB88-vdW": -1.5, "RPBE": -1.38, "range": "0.12 eV, 8% of their mean size (0.06 eV without RPBE)", "signs": "agree"}, "clean": {"rev-vdW-DF2": -0.68, "r²SCAN+rVV10": -0.62, "optB88-vdW": -0.76, "RPBE": -0.48}}, "doubts": ["Some of these results are doubtful; see the notes after them."], "notes_on_the_results": {"doubts": ["SiH2I2*, with the layer, moves an atom of the slab by about 0.76 Å, so it doesn't simply lie on the face as that was cut.", "On PET-MAD 21 of 56 starts of SiH2I2* broke up, so it may split where it reaches the slab, as most of those starts put it in a ready hole in the layer. Its state is only the lowest that stayed whole.", "On PET-MAD 80 of 112 starts of SiH2I2* on the clean face broke up, so it may split as it lands. Its state is only the lowest that stayed whole."]}, "run_times": ["a search for a fragment's layers with the learned potential PET-MAD (124 atoms): 1,858 s on 16 vCPUs (AMD EPYC).", "anneals by molecular dynamics, and relaxations with a learned potential, and not DFT (84 atoms): 142 s on one shared H100.", "relaxations with a learned potential, and not DFT (84 atoms): 1 s on one shared H100.", "rev-vdW-DF2 relaxation of a slab in our DFT code, 4 runs (84 atoms): 88 to 119 s each on 16 vCPUs (AMD EPYC).", "rev-vdW-DF2 single point on a slab in our DFT code, with a search for lower electronic states (84 atoms): 270 s on 16 vCPUs (AMD EPYC).", "a search for a fragment's poses with the learned potential PET-MAD (69 atoms): 579 s on 16 vCPUs (Intel Xeon).", "a search for a step's saddles with the learned potential PET-MAD, 2 runs (69 to 89 atoms): 1,098 to 1,668 s each on 16 vCPUs (Intel Xeon).", "a search for a fragment's poses among spectators with the learned potential PET-MAD (89 atoms): 649 s on 16 vCPUs (Intel Xeon)."]}